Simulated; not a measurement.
{"formula": "Ti3Zn2In2", "space_group": "Cmmm", "property": "plasma frequency and Fermi velocity", "method": {"name": "r²SCAN", "program": "The DFT code and BoltzTraP2 26.3.1", "known_error": "In our tests on 28 metals, its plasma frequencies missed the measured ones by 13% in the median and were mostly too high, most of all in the magnets Fe and FeSn, at 1.7 and 2.6 times the measured."}, "notes": ["BoltzTraP2 interpolated the bands from 1760 irreducible k-points. The sums over the Fermi surface are at 300 K, without spin–orbit coupling. The plasma frequency is Drude's, unscreened. All electrons are taken to have one mean free path λ, which isn't calculated. Correlations that make electrons heavier are left out.", "These are the figures of the magnetic order that is given, and can change much with that order.", "The remaining notes are on the crystal's structure and ground state.", "r²SCAN can give a metal moments that are too large, or that the real one lacks, and can choose the wrong order."], "structure": {"cell": {"a": 4.255, "b": 19.197, "c": 2.972}, "sites": [["Ti", "2a", 0, 0, 0], ["Ti", "4i", 0, 0.1584, 0], ["Zn", "4j", 0, 0.2815, 0.5], ["In", "4j", 0, 0.4209, 0.5]], "relaxed_in": "r²SCAN", "starting_structure": "a calculated one from the Alexandria database"}, "values": {"plasma_frequency_eV": 2.07, "rms_fermi_velocity_1e5_m_per_s": 2.43, "resistivity_times_mean_free_path_1e-16_ohm_m2": 30.2, "lowest_plasma_frequency_eV": 1.45, "highest_plasma_frequency_eV": 2.82, "resistivity_times_mean_free_path_along_best_axis_1e-16_ohm_m2": 17.1, "resistivity_times_mean_free_path_along_worst_axis_1e-16_ohm_m2": 56.7}, "ground_state": {"method": "r²SCAN", "program": "dft", "energy_above_hull_meV_per_atom": 24, "magnetic_order": "antiferromagnetic"}, "notes_on_the_results": {"notes": ["The plasma frequency is 2.82 eV along c, 1.66 along b and 1.45 along a, with a root mean square of 2.07. On their own k-mesh, these sums have 0.48 states per eV and atom at the Fermi level.", "The resistivity times λ is 17.1 × 10⁻¹⁶ Ω m² along c, 42.7 along b and 56.7 along a, with a harmonic mean of 30.2."]}, "run_times": {"this_property": ["r²SCAN single point with band energies, 9 runs (14 atoms, 360 k-points, spin-polarised): from 33 s (bands at 88 k-points) to 77 s (bands at 587 k-points) on 16 vCPUs (AMD EPYC), summing to 8.7 min.", "BoltzTraP2, band interpolation and Boltzmann transport, 4 runs (14 atoms): from 3 s (16 bands, 88 irreducible k-points) to 17 s (20 bands, 1,760 irreducible k-points) on 4 vCPUs (AMD EPYC), summing to 31 s.", "Together these used 2.4 vCPU-hours."]}}